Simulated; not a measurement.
{"formula": "NaMoSbO5", "space_group": "P2_1/c", "property": "effective masses", "method": {"name": "r²SCAN without spin–orbit coupling or phonons, as the bare bands' conductivity masses, averaged over each edge's carriers at 300 K", "program": "The DFT code and BoltzTraP2 26.3.1"}, "notes": ["A carrier's mass is the harmonic mean over directions.", "The distance to the next band is the least at one k-point, among the states within 0.1 eV of the edge.", "Coordinates of k are in the reciprocal axes of the conventional cell.", "The remaining notes are on the crystal's structure and ground state.", "In a wide-gap oxide of Ti, V, Nb, Ta, Mo or W, the gap in r²SCAN is typically 0 to 15% below the measured edge of absorption, by our tests."], "caution": "Some of these results are doubtful; see the notes after them.", "values": {"electron_mass_mₑ": 4.8, "electron_masses_by_direction_mₑ": {"along b": 2.2, "along c": 7.2, "normal to the bc plane": 30}, "electron_density_of_states_mass_mₑ": 7.7, "effective_density_of_conduction_states_at_300_K_per_cm3": 5.4e+20, "conduction_bottom_at": "zone-boundary point k = (0.5, 0.5, 0)", "distance_to_the_next_conduction_band_eV": 0.0, "hole_mass_mₑ": 6.7, "hole_masses_by_direction_mₑ": {"along c": 4.2, "along b": 6.6, "normal to the bc plane": 17}, "hole_density_of_states_mass_mₑ": 7.1, "effective_density_of_valence_states_at_300_K_per_cm3": 4.7e+20, "valence_top_at": "near k = (0.54, 0, −0.46)", "distance_to_the_next_valence_band_eV": 0.0}, "structure": {"cell": {"a": 8.567, "b": 10.89, "c": 5.636, "beta": 102.42}, "sites": [["Na", "4e", 0.0854, 0.1401, 0.0307], ["Mo", "4e", 0.2002, 0.5926, 0.0597], ["Sb", "4e", 0.4513, 0.1609, 0.8275], ["O", "4e", 0.0634, 0.6846, 0.1646], ["O", "4e", 0.1243, 0.5455, 0.7625], ["O", "4e", 0.2452, 0.0425, 0.7512], ["O", "4e", 0.3374, 0.2368, 0.0587], ["O", "4e", 0.3852, 0.6726, 0.0748]], "relaxed_in": "r²SCAN", "starting_structure": "a measured one from the Crystallography Open Database"}, "ground_state": {"method": "r²SCAN", "program": "dft", "energy_above_hull_meV_per_atom": 0, "magnetic_order": "none"}, "notes_on_the_results": {"notes": ["Two bands meet at the conduction bottom, to within 5 meV."], "on_the_method": {"known_error": "We have no test on bands as narrow as its electrons' and holes', whose masses depend strongly on the functional, and whose real carriers often hop as small polarons."}}, "run_times": {"this_property": ["r²SCAN single point with band energies, 5 runs (32 atoms, 20 k-points): from 14 s (bands at 39 k-points) to 63 s (bands at 320 k-points) on 16 vCPUs (AMD EPYC), summing to 3.3 min.", "r²SCAN single point with band energies (32 atoms, 20 k-points, bands at 2 k-points): 19 s on 4 vCPUs (AMD EPYC).", "BoltzTraP2, band interpolation and Boltzmann transport (32 atoms, 12 bands, 501 irreducible k-points): 5 s on 4 vCPUs (Intel Xeon).", "Together these used 55 vCPU-minutes."]}}